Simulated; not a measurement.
{"formula": "Cs2OsF6", "space_group": "I4/mmm", "property": "Mössbauer parameters", "of": {"nucleus": "189Os"}, "method": {"name": "r²SCAN", "program": "dft", "known_error": "These runs use the DFT code's usual PAW data, as the ground state did."}, "notes": ["The parameters are for atoms at rest. Velocities are for the γ ray of 36.2 keV. The coupling is eQVzz, for the ground level's tabulated quadrupole moment Q of +860 mb (Stone, IAEA, INDC(NDS)-0833, 2021).", "The hyperfine field rests on the calculated magnetic order, leaves out its orbital and dipolar parts, which can be as large, and isn't given as a value. It has hardly been tested at this nucleus, and may be several times off.", "The isomer shift is against a source of ¹⁸⁹Ir, from the density at the nucleus by a straight line that is fitted to the measured shifts of 5 sites. So few sites, none of them in an alloy, make the known error itself unsure, and three of them are complex ions, which we calculated in salts of our own choice. We haven't compared this nucleus's calculated couplings with measured ones.", "Spin–orbit coupling is left out, which can move the gradients at and beside Os. In our tests it moved some heavy elements' by next to nothing, and Bi's in Bi₂Se₃ by over half.", "The gradients are those of the magnetic state, whose order, uneven filling of the orbitals or slight distortion can give a site a gradient or an asymmetry that the structure's symmetry forbids.", "The gradient at Os depends on how its open d shell is filled, which spin–orbit coupling, left out here, can change. In our tests on four salts of Fe with nearly degenerate d orbitals, the splittings were mostly 1.6 to 3 times too large.", "The remaining notes are on the crystal's structure and ground state.", "With spin–orbit coupling a gap in r²SCAN is usually too narrow, so it needn't be nearer the real one than the gap without.", "The magnetic orders were compared without spin–orbit coupling, which is strong on Os, and can change which is lowest.", "r²SCAN can choose the wrong magnetic order, or give one to a crystal that really has none."], "caution": "The crystal's structure or ground state is in some doubt; see the notes after the results.", "structure": {"cell": {"a": 6.538, "c": 8.697}, "sites": [["Cs", "4d", 0, 0.5, 0.25], ["Os", "2a", 0, 0, 0], ["F", "4e", 0, 0, 0.2197], ["F", "8h", 0.2136, 0.2136, 0]], "relaxed_in": "r²SCAN", "starting_structure": "a calculated one from the Alexandria database"}, "values": {"sites": {"Os": {"isomer_shift_mm_per_s": 1.46, "quadrupole_coupling_mm_per_s": 26.86, "Vzz_1e21_V_per_m2": 37.7, "asymmetry": 0, "Vzz_axis": "along c (towards a neighbouring F)", "contact_hyperfine_field_T": null}}}, "ground_state": {"method": "r²SCAN", "program": "dft", "energy_above_hull_meV_per_atom": 7, "magnetic_order": "antiferromagnetic", "kind_of_order_is_decided_in_this_method": false}, "notes_on_the_results": {"notes": ["At Os the calculation gives a contact hyperfine field of size 95.1 T.", "By Löwdin's projections in the DFT code, Os's d orbitals hold 5.75 electrons, and dxy + dx²−y² − (dxz + dyz)/2 − dz² is +0.74, with z along the axis of Vzz. These counts move charge from anions to cations, so they compare only between sites with like neighbours, and to about 0.03 electron. A positive imbalance makes Vzz more positive, but uneven p orbitals, which aren't counted, often outweigh it.", "The remaining notes are on the crystal's structure and ground state.", "The crystal's relaxation began in space group Fm-3m with 9 atoms in the primitive cell, and didn't keep that symmetry.", "The crystal lies 7 meV per atom above another structure of this formula, one built by analogy with a form of Cs₂ReF₆, in space group P-3m1.", "The magnetic order is undecided, since the lowest states are too close to rank with confidence.", "Without a U, the gap in r²SCAN of a compound with moments on an open d shell can be several times too narrow.", "By the formula's charges, its Os has four 5d electrons, and in an octahedron spin–orbit coupling usually leaves such an ion with no moment (J = 0). So the real crystal may well have no moments on Os, and no order of them. In our tests K₂OsBr₆ and Ba₂YIrO₆ kept their moments even with the coupling, though both are really non-magnetic (Warzanowski et al., doi:10.1103/PhysRevB.108.125120, 2023; and Hammerath et al., arXiv:1707.06027, 2017)."]}, "run_times": {"this_property": ["r²SCAN single point with electric field gradients (18 atoms, 96 k-points, spin-polarised): 89 s on 4 vCPUs (Intel Xeon).", "r²SCAN single point (18 atoms, 96 k-points, spin-polarised): 43 s on 4 vCPUs (Intel Xeon).", "Together these used 8.8 vCPU-minutes."]}}